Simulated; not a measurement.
{"formula": "Ca2FeAl2Si3O12(OH)", "space_group": "P2_1/m", "property": "dielectric response", "method": {"name": "r²SCAN+U (U = 2.5 eV on Fe) finite displacements for the vibrations and the Born charges, by forces and Berry phases, and HSE06 perturbation theory for the electronic permittivity, at 0 K, in its magnetic order and averaged over that order's domains", "program": "dft", "known_error": "In our tests of this method on magnetic insulators in which HSE06 gave a value, most of them with a U, the electronic permittivity was typically 5% from the measured one (12 crystals, whose mean errors reached 10%), and the static one typically 7% (15, many measured at room temperature, whose mean errors reached 21%), but no tested crystal was molecular or hydrogen-bonded."}, "notes": ["Perturbation theory here doesn't take r²SCAN with spin, so the electronic permittivity is HSE06's, on the same structure.", "Harmonic stretches of bonds to H lie several per cent above the real ones.", "Any group that turns in the real crystal, and would add to the static permittivity, is held here in one orientation.", "The indices and the reflectance, at normal incidence, hold well below the gap and above the vibrations, and the polarisability is by Clausius and Mossotti's relation. A single permittivity is a mean over directions, and the single index and the reflectance follow from the mean electronic permittivity. The principal indices are listed lowest first, and the birefringence is their spread.", "Tensors have x along a and y in the plane of a and b, and a Born tensor is that of the atom at its site's listed position, with a row for each direction of the field. An element's sites are numbered in the structure's order.", "The listed frequencies are harmonic, at Γ and transverse, with each degenerate set given once. Stability away from Γ wasn't calculated.", "The remaining notes are on the crystal's structure and ground state.", "In our tests on oxides, the gap in r²SCAN with a U missed measured ones by 0.5 eV on average, and was about as often too wide as too narrow.", "r²SCAN+U can choose the wrong magnetic order, or give one to a crystal that really has none."], "structure": {"cell": {"a": 8.909, "b": 5.651, "c": 10.154, "beta": 115.4}, "sites": [["Ca", "2e", 0.2467, 0.25, 0.3506], ["Ca", "2e", 0.3945, 0.25, 0.0743], ["Fe", "2e", 0.2951, 0.25, 0.7247], ["Al", "2a", 0, 0, 0], ["Al", "2c", 0, 0, 0.5], ["H", "2e", 0.0562, 0.25, 0.8269], ["Si", "2e", 0.6605, 0.25, 0.4521], ["Si", "2e", 0.6862, 0.25, 0.7742], ["Si", "2e", 0.8158, 0.25, 0.1806], ["O", "2e", 0.0515, 0.25, 0.6285], ["O", "2e", 0.0858, 0.25, 0.9311], ["O", "2e", 0.486, 0.25, 0.3164], ["O", "2e", 0.5309, 0.25, 0.8137], ["O", "2e", 0.6211, 0.25, 0.5964], ["O", "2e", 0.9302, 0.25, 0.09], ["O", "2e", 0.9574, 0.25, 0.3537], ["O", "4f", 0.2019, 0.5143, 0.1636], ["O", "4f", 0.2329, 0.507, 0.5392], ["O", "4f", 0.3051, 0.5191, 0.8573]], "relaxed_in": "r²SCAN+U (U = 2.5 eV on Fe)", "starting_structure": "a calculated one from the Materials Project"}, "values": {"static_permittivity": 14.8, "electronic_permittivity": 3.06, "ionic_permittivity": 11.7, "refractive_index": 1.75, "principal_refractive_indices": [1.73, 1.754, 1.762], "birefringence": 0.032, "reflectance_below_the_gap": 0.074, "electronic_polarisability_Å3_per_formula_unit": 22.4, "static_permittivity_tensor": [[11.4, 0, 0.15], [0, 23.7, 0], [0.15, 0, 9.2]], "electronic_permittivity_tensor": [[3.07, 0, 0.05], [0, 3.08, 0], [0.05, 0, 3.02]], "born_charges_e": [{"site": "Ca1", "mean": 2.48, "tensor": [[2.65, 0, -0.32], [0, 2.37, 0], [-0.2, 0, 2.42]]}, {"site": "Ca2", "mean": 2.52, "tensor": [[2.28, 0, 0.16], [0, 2.27, 0], [0.08, 0, 3.02]]}, {"site": "Fe", "mean": 3.39, "tensor": [[3.41, 0, 0.39], [0, 3.63, 0], [0.4, 0, 3.12]]}, {"site": "Al1", "mean": 3.13, "tensor": [[3.17, -0.24, 0.17], [-0.16, 3.06, -0.1], [0.09, 0.13, 3.16]]}, {"site": "Al2", "mean": 2.92, "tensor": [[2.76, 0.43, 0.7], [0.04, 3.05, -0.07], [0.29, 0.08, 2.96]]}, {"site": "H", "mean": 0.56, "tensor": [[0.56, 0, -0.33], [0, 0.37, 0], [-0.21, 0, 0.75]]}, {"site": "Si1", "mean": 3.25, "tensor": [[3.33, 0, -0.01], [0, 3.37, 0], [-0.27, 0, 3.03]]}, {"site": "Si2", "mean": 3.4, "tensor": [[3.76, 0, -0.38], [0, 3.19, 0], [0.3, 0, 3.25]]}, {"site": "Si3", "mean": 3.34, "tensor": [[3.29, 0, 0.03], [0, 3.75, 0], [-0.39, 0, 2.98]]}, {"site": "O1", "mean": -1.96, "tensor": [[-1.96, 0, -0.48], [0, -1.85, 0], [-0.36, 0, -2.07]]}, {"site": "O2", "mean": -1.58, "tensor": [[-1.68, 0, 0.2], [0, -1.53, 0], [0.17, 0, -1.54]]}, {"site": "O3", "mean": -1.82, "tensor": [[-1.99, 0, -0.26], [0, -1.42, 0], [-0.25, 0, -2.06]]}, {"site": "O4", "mean": -2.02, "tensor": [[-3.22, 0, -0.32], [0, -1.4, 0], [-0.35, 0, -1.45]]}, {"site": "O5", "mean": -1.92, "tensor": [[-1.66, 0, 0.81], [0, -1.38, 0], [0.6, 0, -2.72]]}, {"site": "O6", "mean": -2.0, "tensor": [[-2.31, 0, 0.5], [0, -1.8, 0], [0.66, 0, -1.9]]}, {"site": "O7", "mean": -1.94, "tensor": [[-1.56, 0, -0.33], [0, -1.78, 0], [-0.15, 0, -2.47]]}, {"site": "O8", "mean": -1.94, "tensor": [[-1.87, -0.34, -0.26], [-0.28, -2.03, -0.09], [-0.36, -0.1, -1.92]]}, {"site": "O9", "mean": -1.97, "tensor": [[-1.98, -0.35, -0.02], [-0.46, -2.3, 0.19], [0.07, 0.19, -1.64]]}, {"site": "O10", "mean": -1.96, "tensor": [[-1.57, 0.43, 0.02], [0.56, -2.62, -0.19], [0.08, -0.14, -1.69]]}], "infrared_active_frequencies_cm-1": [56, 94, 118, 121, 136, 147, 168, 168, 177, 201, 221, 221, 232, 241, 249, 262, 270, 278, 295, 298, 312, 317, 325, 330, 340, 344, 351, 357, 373, 387, 389, 396, 400, 405, 408, 444, 456, 470, 495, 503, 509, 528, 541, 548, 557, 583, 587, 590, 623, 634, 641, 648, 662, 678, 716, 833, 863, 872, 886, 887, 908, 929, 949, 953, 1036, 1049, 1066, 1094, 3538], "permittivity_that_each_adds": [3.02, 2.24, 0.75, 0.58, 0.01, 0.22, 0.12, 0.07, 0.05, 0.29, 0.04, 0.18, 0.06, 0.0, 0.28, 0.08, 0.42, 0.0, 0.07, 0.1, 0.01, 0.02, 0.02, 0.07, 0.11, 0.09, 0.07, 0.02, 0.3, 0.16, 0.23, 0.04, 0.0, 0.05, 0.04, 0.28, 0.08, 0.03, 0.0, 0.26, 0.11, 0.01, 0.0, 0.02, 0.14, 0.0, 0.05, 0.02, 0.01, 0.15, 0.01, 0.05, 0.03, 0.0, 0.02, 0.03, 0.07, 0.04, 0.11, 0.02, 0.01, 0.15, 0.05, 0.05, 0.0, 0.02, 0.04, 0.04, 0.01], "other_optical_frequencies_cm-1": [80, 80, 123, 127, 135, 144, 158, 164, 172, 185, 203, 226, 228, 241, 255, 275, 280, 293, 299, 302, 311, 323, 326, 348, 371, 387, 393, 409, 412, 426, 434, 450, 455, 470, 498, 503, 511, 521, 556, 561, 583, 594, 600, 610, 610, 686, 835, 870, 871, 891, 901, 915, 920, 962, 980, 1036, 1040, 1062, 1083, 3544], "highest_polar_longitudinal_frequency_cm-1": 3547}, "measured": ["Measured: refractive index 1.733 (epidote, at 589 nm, least principal value).", "Measured: refractive index 1.727 (epidote, single crystal, at 589 nm, least principal value, natural, about 0.93 Fe3+ per formula).", "Measured: refractive index 1.74 (epidote, at 589 nm, least principal value).", "Measured: size of the birefringence 0.045 (epidote)."], "ground_state": {"method": "r²SCAN+U", "program": "dft", "energy_above_hull_meV_per_atom": 0, "magnetic_order": "antiferromagnetic"}, "notes_on_the_results": {"notes": ["Of the 11.7 that the ions add to the mean permittivity, 3.02 comes from the vibration at 56 cm⁻¹ (kinetic energy 75% Ca and 23% O) and 2.24 from that at 94 cm⁻¹ (65% O and 21% Ca). The polar vibrations' mean frequency, weighted by what each adds and taken over inverse squares, is 93 cm⁻¹.", "The lowest optical vibration's kinetic energy is 75% Ca and 23% O, and the highest one's 94% H.", "The structure's symmetry forbids piezoelectricity.", "For comparison, the crystal was relaxed again and calculated wholly in PBEsol, with a U of 3.5 eV on Fe. Its volume there is 0.2% smaller. Its gap on the k-mesh is then 1.97 eV. That gives a mean electronic permittivity of 3.47 and a static one of 18.0, with the lowest vibration at 47 cm⁻¹. That relaxation, and any run in PBEsol with phonons or Berry phases, count in this record's times, but not in its values."]}, "run_times": {"this_property": ["r²SCAN+U finite-difference Γ-point phonons with their ground state (88 atoms, 20 k-points, spin-polarised): 2.4 h on 16 vCPUs (Intel Xeon).", "r²SCAN+U single point with Berry-phase polarisation, 133 runs (88 atoms, 36 k-points, spin-polarised): 44 s to 7.2 min each on 16 vCPUs, summing to 5.2 h.", "HSE06 single point (88 atoms, 6 k-points, spin-polarised): 4.1 min on 16 vCPUs (Intel Xeon).", "HSE06 DFPT permittivity and Born charges with their ground state (88 atoms, 6 k-points, further k-points of its own for the field's response, spin-polarised): 45 min on 32 vCPUs (Intel Xeon).", "PBEsol+U single point, 2 runs (88 atoms, spin-polarised): 15 s (12 k-points) and 49 s (48 k-points) on 16 vCPUs.", "PBEsol+U relaxation (88 atoms, 12 k-points, spin-polarised, 8 steps): 42 s on 16 vCPUs (Intel Xeon).", "PBEsol+U single point with band energies, 2 runs (88 atoms, 48 k-points, spin-polarised): 1.9 min (bands at 23 k-points) and 2.2 min (bands at 37 k-points) on 16 vCPUs (Intel Xeon).", "PBEsol+U DFPT Γ-point phonons, permittivity and Born charges with their ground state (88 atoms, 3×3×3 k-mesh, further k-points of its own for the field's response, spin-polarised): 2.9 h on 16 vCPUs (Intel Xeon).", "Together these used 194 vCPU-hours."]}}